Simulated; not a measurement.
{"formula": "Ca2NiIr3Ge4", "space_group": "P-4m2", "property": "Mössbauer parameters", "of": {"nucleus": "193Ir"}, "method": {"name": "r²SCAN", "program": "dft", "known_error": "These runs use the DFT code's usual PAW data, as the ground state did."}, "notes": ["The hyperfine field rests on the calculated magnetic order, leaves out its orbital and dipolar parts, which can be as large, and isn't given as a value. It has hardly been tested at this nucleus, and may be several times off.", "Spin–orbit coupling is left out, which can move the gradients at and beside Ir. In our tests it moved some heavy elements' by next to nothing, and Bi's in Bi₂Se₃ by over half.", "The gradients are those of the magnetic state, whose order, uneven filling of the orbitals or slight distortion can give a site a gradient or an asymmetry that the structure's symmetry forbids."], "caution": "The crystal's structure or ground state is in some doubt; see the notes after the results.", "values": {"sites": {"Ir1": {"isomer_shift_mm_per_s": 0.16, "quadrupole_splitting_mm_per_s": 0.74, "Vzz_1e21_V_per_m2": 4.81, "asymmetry": 0, "Vzz_axis": "along c", "contact_hyperfine_field_T": null}, "Ir2": {"isomer_shift_mm_per_s": 0.96, "quadrupole_splitting_mm_per_s": -1.77, "Vzz_1e21_V_per_m2": -11.5, "asymmetry": 0.08, "Vzz_axis": "along c (towards a neighbouring Ge)", "contact_hyperfine_field_T": null}}, "mean_isomer_shift_mm_per_s": 0.69}, "structure": {"cell": {"a": 4.165, "c": 10.195}, "sites": [["Ca", "2g", 0, 0.5, 0.2481], ["Ni", "1a", 0, 0, 0], ["Ir", "1b", 0.5, 0.5, 0], ["Ir", "2g", 0, 0.5, 0.6316], ["Ge", "1c", 0.5, 0.5, 0.5], ["Ge", "1d", 0, 0, 0.5], ["Ge", "2g", 0, 0.5, 0.8738]], "relaxed_in": "r²SCAN", "starting_structure": "a calculated one from the Alexandria database"}, "ground_state": {"method": "r²SCAN", "program": "dft", "energy_above_hull_meV_per_atom": 69, "magnetic_order": "ferromagnetic", "kind_of_order_is_decided_in_this_method": false}, "notes_on_the_results": {"notes": ["The parameters are for atoms at rest. Velocities are for the γ ray of 73 keV. The splitting has the sign of eQVzz, for the ground level's tabulated quadrupole moment Q of +751 mb (Stone, IAEA, INDC(NDS)-0833, 2021). A site's number counts its element's sites in the structure's order.", "At Ir1 the calculation gives a contact hyperfine field of +43.7 T, counted as positive along the crystal's net spin moment.", "At Ir2 the calculation gives a contact hyperfine field of +0.2 T, counted as positive along the crystal's net spin moment.", "By Löwdin's projections in the DFT code, Ir1's d orbitals hold 8.14 electrons, and dxy + dx²−y² − (dxz + dyz)/2 − dz² is −0.20, with z along the axis of Vzz; Ir2's d orbitals hold 8.18 electrons, and dxy + dx²−y² − (dxz + dyz)/2 − dz² is +0.01, with z along the axis of Vzz. These counts move charge from anions to cations, so they compare only between sites with like neighbours, and to about 0.03 electron. A positive imbalance makes Vzz more positive, but uneven p orbitals, which aren't counted, often outweigh it.", "The isomer shift is against Ir metal, from the density at the nucleus by a straight line that is fitted to the measured shifts of 7 sites. So few sites make the known error itself unsure, and five of them are complex ions, which we calculated in salts of our own choice.", "The remaining notes are on the crystal's structure and ground state.", "The magnetic order is undecided, since the lowest states are too close to rank with confidence. DFT often gives a metal weak moments that the real one lacks, so this one's may not be real."]}, "run_times": {"this_property": ["r²SCAN single point with electric field gradients (10 atoms, 2,250 k-points, spin-polarised): 3.6 min on 16 vCPUs (Intel Xeon).", "r²SCAN single point with electric field gradients on a coarser k-mesh as a check (10 atoms, 1,024 k-points, spin-polarised): 6.4 min on 4 vCPUs (Intel Xeon).", "r²SCAN single point (10 atoms, 576 k-points, spin-polarised): 50 s on 16 vCPUs (AMD EPYC).", "Together these used 96 vCPU-minutes."]}}